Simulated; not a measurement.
{"what": "the N 1s, Si 2p, Ta 4f and O 1s XPS lines at a defect", "defect": "interstitial N", "place": "2.0 Å from the electrode's outer plane at interface 1", "stack": "amorphous SiO₂ between TaN(001) electrodes with 4.0 more O per nm²", "model": "The clean cell has 281 atoms and an area of 126 Å², with sides of 11.2 and 11.2 Å. It repeats the electrode and the oxide with no vacuum, so it's a shorted capacitor with two interfaces, whose outer planes of metal are 19.9 Å apart. The electrode is 5 atomic planes of stoichiometric rock-salt TaN(001). It has r²SCAN's lattice. The oxide has 5 O atoms beyond its formula for each interface. The learned potential PET-MAD melted the oxide and cooled it over 19 ps to its bulk's density, with springs that kept the electrode whole, the silica fully bonded and the layers from mixing. r²SCAN took the lowest of 3 such stacks, tried 28 local disturbances on it (none of the last round lowered it by over 0.06 eV), and relaxed its atoms and period. It is one model, and a real interface has many structures. A barrier comes from a straight line through the oxide's inner potentials, extended towards the metal, though in a glass they can bend. ", "method": "XPS binding energies by ΔSCF in VASP 6.6.1, with plane waves to 420 eV and PAW potentials, in the meta-GGA r²SCAN, the meta-GGA LAK and the GGA PBEsol, each self-consistent. A binding energy is the total energy with one core electron taken from one atom, less the ground state's, with the atoms held. The valence electrons relax about the hole. The hole is spherical and has no spin, and the other core electrons are frozen, so there are no multiplets, spin–orbit splittings, satellites or widths. The structures were relaxed beforehand in our DFT code's r²SCAN. The runs have the one k-point (¼, ¼, 0), 0.2 eV of Gaussian smearing and no spin. The electron goes to the Fermi level, so the cell stays neutral. The hole's periodic images are removed by this study's own model of a Gaussian charge between grounded plates, with the oxide's calculated optical permittivity. The metal's electrons screen the hole, partly on its own atom, whose gain is counted in the bands within about 1 eV of the Fermi level. Holes are made only in the metal and within about 5.5 Å of it, since in so small a cell a further one and its images can pull the oxide's conduction band down to the Fermi level. The defect has the lowest form that a search found near its site, from starts that were built by rule or proposed by learned potentials. It's named as it was built, and its bonds show what it became. Only a few of the added and near atoms have a hole. Most near ones were picked for a bond to an added atom or for the largest change of their potential in our DFT code, so they aren't typical. The Fermi level sets its charge. Its own images are removed by that model too, with the static permittivity and a charge that is fitted to the far atoms' levels. The PAW files are N, O, Si_GW and Ta_sv_GW. Where mixing didn't settle, a run went on by direct minimisation, and any error from FEXCP is that first try's.", "known_errors": "Against measurements, this study's HSE06 values (r²SCAN's at metals) were off on average by 0.32 eV (28.4%) in 55 shifts of atoms at interfaces or defects (with the right sign in 50 of the 51 of 0.3 eV or more), 0.33 eV (12.1%) in 16 shifts between layers (with the right sign in 16 of the 16 of 0.3 eV or more) and 0.42 eV (42% of a typical shift of 1 eV) in 38 lines counted from another element's or from a metal's Fermi level. Our marks are 25% with nine right signs in ten for each of the first two groups, and 0.5 eV for the third. By those, the first misses. Without GeO₂'s values, whose miss led us to change Ge's PAW file, the first group was 0.29 eV (26.6%) off, and the first misses. 49 more measured values have no calculated one. A measured peak's assignment to a bonding is itself often inferred, and some were measured on another shell, as Ga's and Ge's 3d. Of the shifts in the first two groups, Si's 36 were 0.20 eV (10.8%) off; O's 12 were 0.50 eV (32.1%) off. As a test of the frozen core, HSE06's shifts between gas molecules were set against all-electron ΔSCF in PySCF: N 1s was, on average over 5 shifts, 0.07 eV (2%) off; Si 2p was, on average over 5 shifts, 0.26 eV (12%) too large; Ta 4f was, in one shift, 0.02 eV (1%) too small; O 1s was, on average over 15 shifts, 0.02 eV (1%) off. The oxide's binding energies include this model's interface dipole, and are probably too high: against 18 measurements, such stacks' barriers for electrons in our DFT code's HSE06 were 0.8 eV off on average (25%) with oxidised interfaces and 1.3 eV (42%) with stoichiometric ones, mostly too low. In r²SCAN, in two stacks on Ru, a 4 × 4 mesh of k-points lowered the metal's line by 0.12 to 0.13 eV, which can be most of a metal atom's shift, and six of the oxide's by up to 0.06 eV (6% of a shift of 1 eV). In four stacks, twice the area moved eight of the oxide's lines by −0.07 to +0.12 eV. It raised most those whose hole draws part of an electron into the oxide, as happens where the barrier is low. ", "notes": ["With the defect, O219 lies 1.6 Å from its own site in the clean stack."], "conventions": "A shift is positive where the binding energy is higher, and counts from a layer's mean line in the clean stack: N 1s and Ta 4f from that of the electrode and Si 2p and O 1s from that of the amorphous SiO₂. A mean line is that of the layer's regular inner atoms, with their mean initial state and the mean screening of up to three of them. In the oxide they are those 3 to 5.5 Å from the metal, which screens them more than it would a thick film, and so unevenly that this zero is uncertain by a few tenths of an eV. A shift's initial-state part is that of the core's Kohn–Sham level in the ground state, and its final-state part is the rest, which comes from how the hole is screened. Each binding energy is calculated as a difference from the same line in a gas, and put on an absolute scale by the measured N 1s at 405.56 eV in NH₃ (as given in Huang, J. Chem. Theory Comput., 20, 7990, 2024), Si 2p at 107.3 eV in SiH₄ (as given in Ozaki, arXiv:1607.05544, 2016) and O 1s at 539.9 eV in H₂O (as given in Huang, J. Chem. Theory Comput., 20, 7990, 2024). A shift uses no measured value. Bader charges are our DFT code's, in r²SCAN, without the hole. Atoms keep their numbers in the clean stack. A depth counts from the plane that divides two layers, which an interface's own atoms can lie on either side of. Added atoms follow the last. A change is an atom's binding energy with the defect, less its own in the clean stack. Places in Å count from the defect's centre, with z across the layers.", "mean_lines_of_the_clean_stack": [{"line": "Ta 4f", "layer": "electrode", "inner_atoms": 13, "of_which_a_hole_counts_in_the_mean": 1, "shift_eV": "the zero", "Ta 4f binding energy from the Fermi level, less that of gaseous TaF₅ from the vacuum, eV": {"r²SCAN": -11.82, "LAK": -11.73, "PBEsol": -11.35}, "standard_deviation_of_their_initial_state_shifts_in_PBEsol_eV": 0.19}, {"line": "N 1s", "layer": "electrode", "inner_atoms": 13, "of_which_a_hole_counts_in_the_mean": 1, "shift_eV": "the zero", "N 1s binding energy from the Fermi level, eV": {"r²SCAN": 398.04, "LAK": 397.99, "PBEsol": 398.32}, "standard_deviation_of_their_initial_state_shifts_in_PBEsol_eV": 0.08}, {"line": "Si 2p", "layer": "amorphous SiO₂", "inner_atoms": 20, "of_which_a_hole_counts_in_the_mean": 3, "shift_eV": "the zero", "standard_deviation_of_their_initial_state_shifts_in_PBEsol_eV": 0.21, "part of the line that is screening by the other layers, in the continuum model, eV": -0.44}, {"line": "O 1s", "layer": "amorphous SiO₂", "inner_atoms": 32, "of_which_a_hole_counts_in_the_mean": 3, "shift_eV": "the zero", "standard_deviation_of_their_initial_state_shifts_in_PBEsol_eV": 0.16, "part of the line that is screening by the other layers, in the continuum model, eV": -0.48}], "the_same_atoms_in_the_clean_stack": [{"atom": "Si161", "place": "3.2 Å into the amorphous SiO₂ from the electrode's outer plane at interface 1", "bonds_angstrom": {"O192": 1.608, "O136": 1.615, "O248": 1.622, "O219": 1.644}, "bader_charge": 3.34, "Si 2p shift, eV": {"r²SCAN": -0.6, "PBEsol": -0.6}, "parts_of_PBEsol's_shift_eV": {"initial_state": -0.16, "final_state": -0.44}, "Si 2p binding energy from the Fermi level, eV": {"r²SCAN": 102.93, "LAK": 103.15, "PBEsol": 102.73}, "its_gain_of_electrons_with_the_hole_in_r²SCAN": 0.01}, {"atom": "Ta128", "place": "in the electrode's outer plane at interface 1", "bonds_angstrom": {"N121": 2.155, "N98": 2.189, "N120": 2.205, "N108": 2.293, "N127": 2.295, "Ta100": 2.727, "Ta101": 2.732}, "bader_charge": 1.73, "Ta 4f shift, eV": {"r²SCAN": -0.19, "LAK": -0.22, "PBEsol": -0.16}, "parts_of_PBEsol's_shift_eV": {"initial_state": -0.17, "final_state": 0.01}, "Ta 4f binding energy from the Fermi level, less that of gaseous TaF₅ from the vacuum, eV": {"r²SCAN": -12.0, "LAK": -11.95, "PBEsol": -11.52}}, {"atom": "O219", "place": "2.9 Å into the amorphous SiO₂ from the electrode's outer plane at interface 1", "bonds_angstrom": {"Si161": 1.644, "Si249": 1.662}, "bond_angles_degrees": [122], "bader_charge": -1.67, "O 1s shift, eV": {"r²SCAN": -0.06, "LAK": -0.05, "PBEsol": -0.1}, "parts_of_PBEsol's_shift_eV": {"initial_state": 0.33, "final_state": -0.43}, "O 1s binding energy from the Fermi level, eV": {"r²SCAN": 532.45, "LAK": 532.58, "PBEsol": 532.42}, "its_gain_of_electrons_with_the_hole_in_r²SCAN": 0.0}], "with_the_defect": [{"place": "2.0 Å into the amorphous SiO₂ from the electrode's outer plane at interface 1", "new_bonds_angstrom": {"Ta124–O219": 1.92, "Ta128–N282": 1.78, "Si161–N282": 1.69}, "broken_bonds_angstrom": {"Ta117–O272": 3.11, "Si161–O219": 3.22}, "atoms_with_a_hole": [{"atom": "N282", "which": "added", "place": "2.0 Å into the amorphous SiO₂ from the electrode's outer plane at interface 1", "bonds_angstrom": {"Si161": 1.687, "Ta128": 1.782}, "bond_angles_degrees": [129], "N 1s shift, eV": {"r²SCAN": -2.1, "LAK": -2.07, "PBEsol": -2.12}, "parts_of_PBEsol's_shift_eV": {"initial_state": -2.58, "final_state": 0.46}, "N 1s binding energy from the Fermi level, eV": {"r²SCAN": 395.94, "LAK": 395.93, "PBEsol": 396.2}, "its_gain_of_electrons_with_the_hole_in_r²SCAN": 0.0}, {"atom": "Si161", "which": "bonded to the added N", "place": "2.9 Å into the amorphous SiO₂ from the electrode's outer plane at interface 1", "bonds_angstrom": {"O136": 1.629, "O248": 1.63, "O192": 1.646, "N282": 1.687}, "bader_charge": 3.31, "parts_of_PBEsol's_shift_eV": {"initial_state": -0.66, "final_state": -0.82}, "Si 2p binding energy from the Fermi level, eV": {"r²SCAN": 101.97, "LAK": 102.15, "PBEsol": 101.85}, "its_gain_of_electrons_with_the_hole_in_r²SCAN": 0.0, "change_eV": {"r²SCAN": -0.96, "LAK": -1.01, "PBEsol": -0.88}, "parts_of_PBEsol's_change_eV": {"initial_state": -0.5, "final_state": -0.38}}, {"atom": "Ta128", "which": "bonded to the added N", "place": "in the electrode's outer plane at interface 1", "bonds_angstrom": {"N282": 1.782, "N120": 2.2, "N127": 2.203, "N108": 2.207, "N121": 2.257, "N98": 2.538}, "bader_charge": 2.38, "Ta 4f shift, eV": {"r²SCAN": 0.2, "LAK": 0.22, "PBEsol": 0.09}, "parts_of_PBEsol's_shift_eV": {"initial_state": -0.3, "final_state": 0.39}, "Ta 4f binding energy from the Fermi level, less that of gaseous TaF₅ from the vacuum, eV": {"r²SCAN": -11.62, "LAK": -11.51, "PBEsol": -11.27}, "change_eV": {"r²SCAN": 0.38, "LAK": 0.44, "PBEsol": 0.25}, "parts_of_PBEsol's_change_eV": {"initial_state": -0.13, "final_state": 0.38}}, {"atom": "O219", "which": "2.7 Å from the defect's centre", "place": "2.2 Å into the amorphous SiO₂ from the electrode's outer plane at interface 1", "bonds_angstrom": {"Si249": 1.658, "Ta124": 1.918}, "bond_angles_degrees": [141], "bader_charge": -1.4, "O 1s shift, eV": {"r²SCAN": -1.91, "LAK": -1.97, "PBEsol": -1.79}, "parts_of_PBEsol's_shift_eV": {"initial_state": -0.19, "final_state": -1.6}, "O 1s binding energy from the Fermi level, eV": {"r²SCAN": 530.59, "LAK": 530.66, "PBEsol": 530.73}, "its_gain_of_electrons_with_the_hole_in_r²SCAN": -0.01, "change_eV": {"r²SCAN": -1.86, "LAK": -1.93, "PBEsol": -1.69}, "parts_of_PBEsol's_change_eV": {"initial_state": -0.52, "final_state": -1.17}}], "near_atoms_angstrom": {"N282": [0.0, 0.0, 0.0], "Si161": [-1.24, 0.71, 0.9], "Ta128": [0.19, -0.11, -1.77], "O219": [1.52, 2.18, 0.16], "O248": [-2.12, -0.49], "O192": [-2.19, 1.55, -0.14], "O136": [-0.84, 1.76, 2.08], "N127": [-1.94, -0.46, -2.2], "N121": [-0.23, 2.07, -2.17], "O199": [-1.74, -2.5, -0.16], "O138": [0.89, -2.33, 1.75], "O274": [2.68, -0.22, 1.61], "N120": [2.32, 0.34, -2.11], "N108": [-2.24, -2.17], "Si253": [2.37, -1.77, 1.32], "O218": [2.62, -1.94, -0.25], "Si238": [-2.82, -1.73, 0.8]}, "PBEsol's initial-state changes of the near atoms' lines, with no hole, eV": {"Si161 2p": -0.5, "Ta128 4f": -0.13, "O219 1s": -0.52, "O248 1s": -0.47, "O192 1s": -0.07, "O136 1s": -0.09, "N127 1s": 0.11, "N121 1s": -0.46, "O199 1s": -0.04, "O138 1s": -0.09, "O274 1s": -0.03, "N120 1s": -0.36, "N108 1s": -0.12, "Si253 2p": 0.12, "O218 1s": 0.04, "Si238 2p": -0.29}}], "agreement_of_the_functionals_on_the_changes": {"margin": 0.1, "all methods": {"on_each_atom's_sign": {"agree": 3, "disagree": 0}, "on_each_pair's_order": {"agree": 3, "disagree": 0}}, "LAK against r²SCAN": {"on_each_atom's_sign": {"agree": 3, "disagree": 0}, "on_each_pair's_order": {"agree": 3, "disagree": 0}, "mean_difference": -0.02, "mean_absolute_difference_as_percent_of_the_mean_size": 5.6, "mean_absolute_difference_in_changes_between_atoms_as_percent_of_their_mean_size": 5.8}, "PBEsol against r²SCAN": {"on_each_atom's_sign": {"agree": 3, "disagree": 0}, "on_each_pair's_order": {"agree": 3, "disagree": 0}, "mean_difference": 0.04, "mean_absolute_difference_as_percent_of_the_mean_size": 11.9, "mean_absolute_difference_in_changes_between_atoms_as_percent_of_their_mean_size": 13.4}}, "median minutes for one hole on 32 CPUs, with each functional starting from the last one's orbitals": {"PBEsol": 10.9, "r²SCAN": 6.8, "LAK": 6.3}, "run_times": ["single points of the ground state in VASP, in PBEsol, then r²SCAN, then LAK, 2 runs (281 to 282 atoms): 1,553 to 2,411 s each on 32 vCPUs (AMD EPYC, Intel Xeon).", "single points with a core hole in VASP, in PBEsol, then r²SCAN, then LAK, 15 runs (281 to 282 atoms): 932 to 6,306 s each on 32 vCPUs (AMD EPYC, Intel Xeon)."]}